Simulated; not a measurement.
{"material": "amorphous SiO₂/largely crystalline HfO₂ with an oxide layer of 75% Al and 25% Sc", "family": "dipole layers between amorphous silica and largely crystalline hafnia", "design": {"dopant": "Sc", "codopant": "Al", "share": 75}, "added_cations_1e14_per_cm2": {"Al": 5.44, "Sc": 1.81}, "method": "Learned potentials made this structure. NEP89 quenched the two films, and PET-MAD relaxed them, and then, with every mass set to 25 u, melted the middle of the stack at 5000 K, held it at 3200 K for 4.5 ps, cooled it to 1400 K in 9 ps and then to 100 K, and relaxed it. r²SCAN at 500 eV (PAW, Γ point, dipole correction) then relaxed it for up to 12 steps, towards 0.12 eV/Å. Atoms tagged 0 stayed where the potentials put them, and those tagged 2 moved as one body. The undoped stacks' and crystalline oxides' values were calculated beforehand in the DFT code, with the same PAW files. A threshold shift is the vacuum step of a blank, which is the same stack with a layer of HfO₂, less this stack's.", "check_against_measurements": "This method missed its check: for six elements, differences between mean shifts were 0.32 V off, where 0.25 was allowed and predicting no change gives 0.44. That supports a large change's direction, and not its size. The other quantities are unchecked. Measured with Al alone, in other stacks: +40 mV for each 10¹⁴/cm² (Suarez-Segovia et al., IEEE Electron Device Letters), and +0.12 V for 0.56 nm of its oxide (Zheng et al., IEEE Transactions on Electron Devices, 2022). Measured with Sc alone, in other stacks: −0.05 V for a whole film of its oxide, with fixed charge taken out (Adachi et al., ECS Transactions 11(4), 157, 2007).", "limits": "There is no silicon channel, gate metal or fixed charge, and the layer was put at the interface by hand. The potentials have no explicit long-range electrostatics. PET-MAD's energies favour large dipoles more than r²SCAN's do, so it probably exaggerates differences between layers. The slab's free faces can set its gap. The melt's height is fixed by an assumed volume for each oxide, which the added thickness mostly repeats.", "note": "This is one small glass. Its step scatters from glass to glass by 0.6 to 1.2 V, depending on the layer, so only the mean of many is a prediction. A state's shares are as the DFT code divides it among the atoms, and another division would give other shares.", "zero_of_the_shifts": "The blank only adds HfO₂ to HfO₂, which should shift nothing, yet its vacuum step lies 0.26 ± 0.05 V from that of the stack with no layer, for an unknown cause. So the zero of these shifts is unsure by about that much, and those from the blank were mostly more negative than the measured ones.", "threshold_shift_of_all_cells_V": {"mean": 0.098, "standard_error": 0.076, "cells": 128, "mean_from_the_stack_with_no_layer": 0.363}, "r2SCAN": {"vacuum_step_hafnia_less_silica_eV": -1.505, "slab_gap_eV": 4.527, "highest_filled_state_shares": {"O": 0.95, "Si": 0.0, "Hf": 0.05, "Al": 0.0, "Sc": 0.0}, "lowest_empty_state_shares": {"O": 0.41, "Si": 0.0, "Hf": 0.58, "Al": 0.0, "Sc": 0.01}, "threshold_shift_V": -0.498, "largest_force_left_eV_per_angstrom": 0.112, "dopants": {"Al": {"effective_coordination_number": 4.2, "oxygen_bond_angstrom": 1.795, "share_of_its_oxygens_on_Si": 0.53, "share_of_its_oxygens_on_Hf": 0.37}, "Sc": {"effective_coordination_number": 3.96, "oxygen_bond_angstrom": 2.019, "share_of_its_oxygens_on_Si": 0.62, "share_of_its_oxygens_on_Hf": 0.25}}, "Si_O_Si_bridges": 41, "oxygens_on_one_Si": 14, "O_O_bonds": 0}, "structure_from_the_learned_potentials": {"cell_angstrom": [10.5, 10.5, 29.0], "elements": "O O Si O Si Si Si O O O O Si O O O O O O O Si O Si O Si O Si Si O O Si O Si O O O O O Si O O Si O Si Si O O Si O O O O Si Si O O O Si O Si O O O O O O O O Si O Si Si O Hf O O Hf O Hf O O Hf O Hf O O O O O Hf Hf O O Hf O O O O Hf O O Hf O O O O O O O Hf Hf O O O O Hf O Hf O Hf Hf O O Hf Hf Hf O O Hf O O Hf O Hf O O O O Hf O Hf O O O O O Al O Al Al O O Sc Al Al O O O O O O O Sc O Al", "tags": "01110001101101101001010101101101101111000100010111111011000110001001110122111111122221211221121121211211112212212122222112221121222221112211212111111111111111111111", "positions_angstrom": [[1.367, 3.552, 9.199], [3.845, 9.67, 13.27], [6.825, 4.992, 9.773], [4.121, 6.967, 12.834], [2.68, 0.043, 7.404], [1.785, 3.06, 7.702], [7.221, 2.867, 6.087], [5.942, 8.544, 11.64], [9.593, 9.949, 11.393], [1.906, 1.447, 7.635], [7.616, 10.2, 12.817], [3.345, 8.332, 12.491], [5.672, 4.278, 8.79], [9.013, 0.253, 15.662], [6.5, 6.549, 13.434], [3.459, 10.0, 8.75], [4.8, 4.44, 13.21], [0.466, 3.497, 6.777], [2.461, 7.602, 8.729], [9.32, 4.931, 14.627], [6.526, 1.433, 5.686], [10.31, 10.308, 14.795], [8.234, 2.994, 7.44], [8.867, 9.158, 12.565], [9.153, 5.465, 6.71], [6.762, 7.213, 11.95], [8.544, 3.687, 11.892], [6.089, 9.77, 6.92], [0.091, 1.402, 9.973], [7.139, 1.322, 12.914], [8.081, 5.749, 9.028], [0.387, 10.427, 10.593], [9.856, 3.859, 10.936], [5.876, 3.805, 6.3], [10.019, 3.543, 15.093], [9.802, 9.067, 13.868], [6.318, 6.173, 10.779], [0.55, 2.893, 10.451], [10.291, 7.312, 8.023], [7.688, 7.738, 7.498], [4.943, 3.433, 7.611], [1.394, 2.704, 11.835], [8.811, 6.591, 7.83], [9.366, 3.856, 6.557], [3.839, 0.305, 6.256], [3.468, 8.53, 10.876], [5.399, 0.698, 6.652], [2.351, 5.193, 14.07], [1.814, 7.764, 13.001], [8.333, 7.716, 12.069], [1.016, 9.713, 15.743], [2.111, 8.579, 16.175], [1.406, 6.547, 14.016], [5.242, 8.067, 8.71], [7.342, 3.878, 10.823], [4.628, 6.188, 15.309], [3.756, 8.474, 9.281], [8.5, 3.417, 5.168], [6.584, 8.789, 8.087], [2.953, 1.93, 13.584], [1.785, 7.081, 15.58], [1.533, 9.385, 7.107], [3.312, 3.668, 7.4], [7.314, 9.8, 9.136], [8.446, 2.174, 12.476], [0.505, 9.265, 9.5], [5.182, 1.82, 7.843], [1.654, 1.384, 12.779], [10.377, 6.095, 14.082], [5.01, 5.949, 13.699], [1.046, 8.33, 8.286], [1.618, 0.15, 11.675], [8.439, 9.686, 22.298], [4.941, 0.622, 23.825], [10.034, 1.388, 18.153], [1.226, 0.23, 18.331], [1.454, 9.497, 20.129], [4.94, 5.202, 18.56], [6.925, 9.265, 18.168], [4.948, 9.427, 20.202], [10.139, 2.791, 19.712], [10.186, 5.554, 22.016], [1.434, 4.435, 22.302], [3.189, 0.298, 22.013], [3.187, 5.545, 22.007], [4.577, 8.576, 17.986], [10.189, 0.303, 22.005], [6.012, 1.352, 11.785], [1.311, 5.422, 18.487], [6.688, 7.021, 23.398], [1.436, 0.62, 23.826], [3.604, 8.831, 15.647], [5.21, 0.064, 18.046], [1.434, 3.062, 23.776], [3.297, 5.96, 17.66], [10.191, 6.53, 18.164], [4.933, 3.064, 23.78], [8.364, 5.469, 17.994], [3.186, 3.02, 21.82], [6.667, 1.539, 14.427], [6.815, 2.888, 19.774], [8.435, 5.874, 23.832], [5.357, 1.479, 19.564], [1.605, 6.967, 19.791], [6.053, 9.633, 15.548], [1.289, 4.215, 20.079], [10.187, 8.277, 21.819], [6.687, 8.275, 21.815], [6.497, 7.962, 19.651], [10.188, 7.024, 23.404], [4.938, 5.872, 23.821], [2.055, 8.74, 17.774], [10.189, 3.027, 21.818], [8.498, 4.189, 20.12], [3.188, 7.019, 23.395], [3.188, 8.271, 21.811], [10.189, 1.77, 23.4], [6.689, 0.302, 22.008], [6.688, 1.768, 23.403], [3.414, 2.259, 19.831], [8.346, 1.6, 19.942], [8.439, 0.62, 23.826], [1.438, 9.685, 22.297], [3.188, 1.768, 23.404], [10.14, 7.977, 19.678], [4.954, 4.003, 20.216], [8.437, 8.316, 23.772], [3.195, 8.27, 19.585], [4.937, 8.313, 23.769], [8.44, 3.062, 23.774], [4.937, 4.431, 22.301], [6.688, 5.55, 22.01], [8.438, 4.437, 22.304], [10.034, 3.96, 18.0], [6.705, 4.111, 18.183], [4.783, 6.74, 19.874], [1.44, 8.314, 23.77], [4.939, 9.685, 22.297], [4.294, 0.917, 16.228], [8.479, 0.1, 18.565], [1.44, 5.873, 23.827], [1.419, 1.686, 19.825], [6.683, 3.023, 21.823], [8.46, 9.385, 20.222], [3.674, 3.663, 15.575], [3.416, 3.617, 13.831], [1.589, 1.887, 16.796], [4.431, 10.203, 14.859], [2.999, 5.347, 15.912], [0.506, 0.963, 13.878], [3.657, 3.296, 18.16], [5.451, 7.823, 16.395], [7.258, 0.521, 15.698], [3.298, 2.344, 16.646], [8.519, 4.637, 13.211], [1.511, 4.625, 16.626], [10.067, 9.372, 18.242], [3.266, 0.543, 18.62], [8.256, 6.908, 19.577], [6.996, 1.086, 17.375], [8.512, 5.489, 15.958], [6.424, 10.19, 10.838], [6.397, 6.568, 17.8], [0.412, 3.234, 16.536]]}, "structure_after_r2SCAN": {"cell_angstrom": [10.5, 10.5, 29.0], "elements": "O O Si O Si Si Si O O O O Si O O O O O O O Si O Si O Si O Si Si O O Si O Si O O O O O Si O O Si O Si Si O O Si O O O O Si Si O O O Si O Si O O O O O O O O Si O Si Si O Hf O O Hf O Hf O O Hf O Hf O O O O O Hf Hf O O Hf O O O O Hf O O Hf O O O O O O O Hf Hf O O O O Hf O Hf O Hf Hf O O Hf Hf Hf O O Hf O O Hf O Hf O O O O Hf O Hf O O O O O Al O Al Al O O Sc Al Al O O O O O O O Sc O Al", "tags": "01110001101101101001010101101101101111000100010111111011000110001001110122111111122221211221121121211211112212212122222112221121222221112211212111111111111111111111", "positions_angstrom": [[1.367, 3.552, 9.199], [3.863, 9.539, 13.184], [6.834, 4.967, 9.749], [4.226, 6.827, 12.729], [2.68, 0.043, 7.404], [1.785, 3.06, 7.702], [7.221, 2.867, 6.087], [5.976, 8.506, 11.616], [9.592, 9.999, 11.349], [1.906, 1.447, 7.635], [7.654, 10.106, 12.801], [3.404, 8.176, 12.438], [5.672, 4.278, 8.79], [9.159, -0.039, 15.61], [6.604, 6.513, 13.368], [3.459, 10.0, 8.75], [4.985, 4.304, 12.995], [0.466, 3.497, 6.777], [2.461, 7.602, 8.729], [9.438, 4.689, 14.482], [6.526, 1.433, 5.686], [10.447, 10.06, 14.691], [8.234, 2.994, 7.44], [8.906, 9.098, 12.451], [9.153, 5.465, 6.71], [6.818, 7.183, 11.873], [8.553, 3.597, 11.791], [6.089, 9.77, 6.92], [0.076, 1.407, 9.9], [7.249, 1.242, 12.875], [8.081, 5.749, 9.028], [0.383, 10.451, 10.541], [9.855, 3.868, 10.856], [5.876, 3.805, 6.3], [10.135, 3.279, 14.864], [9.887, 8.892, 13.711], [6.309, 6.132, 10.751], [0.54, 2.875, 10.426], [10.291, 7.312, 8.023], [7.688, 7.738, 7.498], [4.943, 3.433, 7.611], [1.327, 2.645, 11.834], [8.811, 6.591, 7.83], [9.366, 3.856, 6.557], [3.839, 0.305, 6.256], [3.502, 8.476, 10.854], [5.399, 0.698, 6.652], [2.515, 4.948, 13.845], [1.898, 7.551, 12.891], [8.384, 7.676, 11.892], [1.181, 9.4, 15.566], [2.291, 8.261, 15.974], [1.534, 6.268, 13.84], [5.242, 8.067, 8.71], [7.337, 3.816, 10.756], [4.777, 5.945, 15.16], [3.756, 8.474, 9.281], [8.5, 3.417, 5.168], [6.584, 8.789, 8.087], [3.054, 1.802, 13.397], [1.954, 6.764, 15.403], [1.533, 9.385, 7.107], [3.312, 3.668, 7.4], [7.314, 9.8, 9.136], [8.522, 2.055, 12.287], [0.505, 9.265, 9.5], [5.182, 1.82, 7.843], [1.691, 1.298, 12.702], [10.51, 5.822, 13.904], [5.15, 5.795, 13.547], [1.046, 8.33, 8.286], [1.656, 0.116, 11.56], [8.638, 9.295, 22.038], [5.14, 0.231, 23.565], [10.236, 0.998, 17.938], [1.419, -0.145, 18.111], [1.631, 9.098, 19.885], [5.126, 4.837, 18.314], [7.119, 8.892, 17.879], [5.158, 9.057, 19.935], [10.328, 2.395, 19.463], [10.385, 5.163, 21.756], [1.633, 4.044, 22.042], [3.388, -0.093, 21.753], [3.386, 5.155, 21.747], [4.784, 8.202, 17.754], [10.388, -0.088, 21.745], [6.027, 1.291, 11.847], [1.501, 5.035, 18.264], [6.887, 6.631, 23.138], [1.635, 0.229, 23.566], [3.785, 8.519, 15.463], [5.366, -0.284, 17.876], [1.633, 2.671, 23.516], [3.453, 5.624, 17.478], [10.381, 6.14, 17.979], [5.132, 2.673, 23.52], [8.539, 5.098, 17.852], [3.385, 2.629, 21.56], [6.935, 1.505, 14.416], [6.992, 2.474, 19.493], [8.634, 5.483, 23.572], [5.49, 1.111, 19.399], [1.806, 6.569, 19.569], [6.213, 9.436, 15.358], [1.511, 3.802, 19.834], [10.386, 7.886, 21.559], [6.886, 7.884, 21.555], [6.684, 7.594, 19.386], [10.387, 6.633, 23.144], [5.137, 5.482, 23.561], [2.248, 8.367, 17.569], [10.388, 2.636, 21.558], [8.681, 3.813, 19.844], [3.388, 6.628, 23.134], [3.387, 7.88, 21.551], [10.388, 1.379, 23.14], [6.888, -0.088, 21.748], [6.888, 1.377, 23.143], [3.562, 1.91, 19.588], [8.541, 1.218, 19.704], [8.638, 0.23, 23.566], [1.637, 9.294, 22.037], [3.387, 1.378, 23.144], [10.357, 7.608, 19.433], [5.156, 3.645, 19.958], [8.636, 7.925, 23.511], [3.394, 7.845, 19.338], [5.136, 7.923, 23.509], [8.639, 2.671, 23.513], [5.136, 4.04, 22.041], [6.888, 5.159, 21.75], [8.637, 4.046, 22.043], [10.237, 3.578, 17.763], [6.877, 3.739, 17.935], [4.978, 6.368, 19.646], [1.639, 7.923, 23.51], [5.138, 9.294, 22.037], [4.439, 0.652, 16.046], [8.681, -0.287, 18.315], [1.639, 5.482, 23.567], [1.591, 1.282, 19.614], [6.882, 2.633, 21.562], [8.656, 9.009, 19.958], [3.89, 3.439, 15.362], [3.619, 3.442, 13.617], [1.761, 1.602, 16.552], [4.561, 9.935, 14.739], [3.159, 5.093, 15.714], [0.621, 0.775, 13.84], [3.823, 2.958, 17.925], [5.729, 7.536, 16.184], [7.409, 0.321, 15.576], [3.456, 2.091, 16.383], [8.512, 4.488, 13.139], [1.676, 4.316, 16.364], [10.267, 8.98, 17.99], [3.436, 0.174, 18.4], [8.44, 6.542, 19.367], [7.133, 0.803, 17.28], [8.684, 5.237, 15.822], [6.32, 10.172, 10.794], [6.585, 6.216, 17.591], [0.583, 2.931, 16.264]]}, "run_times": ["melt and quench of 2 cells with the learned potential PET-MAD, 64 runs (164 atoms): 2,439 to 7,395 s each on 4 vCPUs (AMD EPYC, Intel Xeon).", "r²SCAN relaxation, 128 runs (164 atoms): 96 to 941 s each on 16 vCPUs (AMD EPYC, Intel Xeon).", "HSE06 single point, 4 runs (164 atoms): 360 to 808 s each on 16 vCPUs (AMD EPYC, Intel Xeon)."]}